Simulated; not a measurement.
{"formula": "K3ScGe2O7", "space_group": "P6_3/mmc", "property": "relaxed structure and formation energy", "method": {"name": "r²SCAN", "program": "dft", "known_error": "On oxides and halides in our tests, it missed measured formation enthalpies by 0.07 eV per atom and volumes by 1% on average. Its competing phases and elements may have used any of our builds. Put on one zero, their energies agreed within 0.13 meV per atom in nine of ten, but about one magnetic run in fifty ended in another state."}, "notes": ["A learned potential took the relaxation's first steps, and DFT finished it. No distortion of lower symmetry was looked for, except any that an order of spins or orbitals brings, so the crystal may be unstable against one.", "The hull is built from a list of measured and predicted phases of these elements, in the same method. Most of those were relaxed by a learned potential and then loosely by DFT, which in a few left the potential's cell as it was.", "In our tests the cohesive energies of 22 transition metals missed by 0.4 eV per atom on average, and a compound carries its elements' errors in proportion.", "A label such as K1 counts that element's sites, in the structure's order.", "The formation energy is relative to bcc K, hcp Sc (ferromagnetic in r²SCAN, unlike the real metal; the moments lower that metal by about 40 meV per Sc atom), diamond Ge and O₂ molecules.", "Our list of phases has no other structure of this formula, so none was compared.", "The gap in r²SCAN is typically 20 to 30% too narrow, by our tests."], "values": {"formation_energy_eV_per_atom": -2.318, "energy_above_hull_meV_per_atom": 0, "cohesive_energy_eV_per_atom": 4.95, "band_gap_eV": 3.85, "gap_is_direct": true, "least_direct_gap_eV": 3.85, "density_g_per_cm3": 3.38, "volume_Å3_per_atom": 15.86, "magnetic_order": "none", "dimensions_of_bonding": 3, "is_polar": false, "nearest_neighbours_Å": {"Ge–O": 1.74, "Sc–O": 2.11, "K–O": 2.84}, "neighbours": {"K1": "9 O (6 at 2.84 and 3 at 3.33 Å)", "K2": "9 O (6 at 2.88 and 3 at 3.03 Å)", "Sc": "6 O at 2.11 Å [ScO₆ octahedron, angles 87 to 93°]", "Ge": "4 O (3 at 1.74 and 1 at 1.77 Å) [GeO₄ tetrahedron]", "O1": "2 Ge at 1.77 Å (180° apart) and 3 K at 3.33 Å", "O2": "1 Ge at 1.74 Å, 1 Sc at 2.11 Å (Ge–O–Sc 160°) and 4 K (1 at 2.84, 2 at 2.88 and 1 at 3.03 Å)"}, "shortest_distances_of_other_pairs_Å": {"K–Ge": 3.07, "Ge–Ge": 3.54, "K–Sc": 3.56, "Sc–Ge": 3.79}, "lowest_mixture_of_other_formulas": [{"formula": "K2GeO3", "space_group": "Cmce", "share_of_atoms": 0.615, "formation_energy_eV_per_atom": -1.932, "structure_is_by_analogy": true}, {"formula": "KScGe2O6", "space_group": "C2/c", "share_of_atoms": 0.256, "formation_energy_eV_per_atom": -2.428, "structure_is_from": "OQMD"}, {"formula": "Sc2O3", "space_group": "Ia-3", "share_of_atoms": 0.128, "formation_energy_eV_per_atom": -3.857, "structure_is_from": "the Materials Project"}], "energy_above_that_mixture_meV_per_atom": -12}, "structure": {"cell": {"a": 5.767, "c": 14.32}, "sites": [["K", "2b", 0, 0, 0.25], ["K", "4f", "1/3", "2/3", 0.5879], ["Sc", "2a", 0, 0, 0], ["Ge", "4f", "1/3", "2/3", 0.1263], ["O", "2c", "1/3", "2/3", 0.25], ["O", "12k", 0.1676, 0.3352, 0.0897]], "relaxed_in": "r²SCAN", "before_relaxation": {"source": "a guess, made by putting other elements into another crystal's structure, and relaxing or resizing it with learned potentials", "space_group": "P6_3/mmc", "cell": {"a": 5.774, "c": 14.283}, "sites": [["K", "2b", 0, 0, 0.25], ["K", "4f", "1/3", "2/3", 0.5906], ["Sc", "2a", 0, 0, 0], ["Ge", "4f", "1/3", "2/3", 0.1259], ["O", "2c", "1/3", "2/3", 0.25], ["O", "12k", 0.1674, 0.3348, 0.09]]}}, "notes_on_the_results": {"notes": ["Through its 6 O, Sc shares corners with 6 Ge. Through its 4 O, Ge shares corners with 3 Sc and 1 Ge (Ge–O–Ge 180°). That count leaves out K.", "The relaxed crystal is itself among the listed phases, one built by analogy with a form of K₃ScSi₂O₇.", "No moments survive from a start with parallel spins.", "The band gap is direct, at Γ."]}, "run_times": {"relaxation_and_ground_state": ["The learned potential PET-MAD, first guess at the structure, which DFT may not use (26 atoms): 18 s on 4 vCPUs (AMD EPYC).", "r²SCAN single point, 2 runs (26 atoms): 18 s (147 k-points) and 36 s (32 k-points, spin-polarised) on 4 vCPUs (Intel Xeon).", "r²SCAN relaxation (26 atoms, 32 k-points, 5 steps): 5 s on 16 vCPUs (AMD EPYC).", "r²SCAN single point with band energies (26 atoms, 32 k-points, bands at 40 k-points): 12 s on 16 vCPUs (Intel Xeon).", "r²SCAN single point with band energies (26 atoms, 32 k-points, bands at 3 k-points): 10 s on 4 vCPUs (Intel Xeon).", "Together these used 10 vCPU-minutes."]}}